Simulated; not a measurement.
{"formula": "SrCuZnGa2", "space_group": "I-4m2", "property": "Bader charges", "method": {"name": "r²SCAN, with Bader's analysis of the density", "program": "our DFT code", "known_error": "In our tests on over 100 crystals, our DFT code's and VASP's mean charges of an element differed by 0.01 e in the median, and by about 0.3 e at most, in perchlorates, where our DFT code's match a calculation with all the electrons."}, "notes": ["A Bader charge is not an oxidation state: in a salt it's usually smaller, and in an alloy it also counts how the atoms share the space.", "Our own script averages the atoms' charges, and gives any maximum of the density on a bond between two like atoms of a non-metal or metalloid to those atoms.", "Electrons between the atoms, as in an electride, count as an atom's unless the density has a maximum there."], "values": {"mean_charges_e": {"Sr": 1.37, "Cu": -0.38, "Zn": -0.17, "Ga": -0.41}, "mean_basin_volumes_Å3": {"Sr": 18.8, "Cu": 18.0, "Zn": 18.0, "Ga": 21.4}}, "structure": {"cell": {"a": 4.346, "c": 10.342}, "sites": [["Sr", "2a", 0, 0, 0], ["Cu", "2c", 0, 0.5, 0.25], ["Zn", "2d", 0, 0.5, 0.75], ["Ga", "4e", 0, 0, 0.3727]], "relaxed_in": "r²SCAN", "starting_structure": "a calculated one from the Alexandria database"}, "ground_state": {"method": "r²SCAN", "program": "our DFT code", "energy_above_hull_meV_per_atom": 48, "magnetic_order": "none"}, "run_times": {"this_property": ["Our DFT code, r²SCAN single point with Bader charges (5 atoms, 864 k-points): 18 s on 4 vCPUs (AMD EPYC)."]}}